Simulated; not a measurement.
{"formula": "NaNpW2O8", "space_group": "I-4", "property": "effective masses", "method": {"name": "r²SCAN without spin–orbit coupling or phonons, as the bare bands' conductivity masses, averaged over each edge's carriers at 300 K", "program": "The DFT code and BoltzTraP2 26.3.1"}, "notes": ["A carrier's mass is the harmonic mean over directions.", "The distance to the next band is the least at one k-point, among the states within 0.1 eV of the edge.", "The masses are averaged over magnetic domains.", "The moments are held in their order, which a real crystal may have lost at 300 K. Another order, even of nearly the same energy, can halve or double a heavy mass.", "Values are capped at 50 mₑ. A heavier mass is only rough, and the interpolation's noise can make it far too light.", "In reality an actinide's 5f bands are much changed by spin–orbit coupling and by correlation, which are left out, so the figures for any edge that is made of them are only a rough guide.", "The remaining notes are on the crystal's structure and ground state.", "A partly filled 5f shell has several states in r²SCAN, and a calculation can end in one that is up to 0.1 eV per atom above the lowest, with another gap and another ranking of the magnetic orders.", "The ground state's moments on neptunium are the spins alone, without the orbital moments that spin–orbit coupling brings. The real moments on neptunium, and their order, may be quite different, or they may vanish.", "r²SCAN puts the filled 5f levels of neptunium too high and the empty ones too low, so the real gap may be much wider than r²SCAN's, as it was by 1.5 to 2 eV in our tests of three dioxides.", "With spin–orbit coupling a gap in r²SCAN is usually too narrow, so it needn't be nearer the real one than the gap without.", "r²SCAN can choose the wrong magnetic order, or give one to a crystal that really has none."], "caution": "Some of these results are doubtful; see the notes after them.", "structure": {"cell": {"a": 5.31, "c": 11.45}, "sites": [["Na", "2a", 0, 0, 0], ["Np", "2c", 0, 0.5, 0.25], ["W", "2b", 0, 0, 0.5], ["W", "2d", 0, 0.5, 0.75], ["O", "8g", 0.1467, 0.237, 0.4121], ["O", "8g", 0.1562, 0.7386, 0.8335]], "relaxed_in": "r²SCAN", "starting_structure": "a calculated one from the Open Quantum Materials Database"}, "values": {"electron_mass_mₑ": 2.2, "electron_masses_by_direction_mₑ": {"in the ab plane": 1.6, "along c": 9.9}, "electron_density_of_states_mass_mₑ": 2.3, "effective_density_of_conduction_states_at_300_K_per_cm3": 8.7e+19, "distance_to_the_next_conduction_band_of_its_spin_eV": 0.11, "hole_mass_mₑ": 25, "hole_masses_by_direction_mₑ": {"in the ab plane": 18, "along c": "over 50"}, "hole_density_of_states_mass_mₑ": 16, "effective_density_of_valence_states_at_300_K_per_cm3": 1.7e+21, "distance_to_the_next_valence_band_of_its_spin_eV": 0.0}, "ground_state": {"method": "r²SCAN", "program": "dft", "energy_above_hull_meV_per_atom": 11, "magnetic_order": "antiferromagnetic"}, "notes_on_the_results": {"notes": ["Holes: 18.2 mₑ in the ab plane and 87 along c, with a harmonic mean of 24.7. Their density-of-states mass, with all bands and valleys, is 16.5 mₑ. At the edge's own wavevector, the next band of its spin lies 0.09 eV lower. Among the states within 0.1 eV of the edge, that vertical distance falls to zero.", "The gap of these bands, 1.29 eV, is well under HSE06's, 2.44, so their edges may be other states than the real ones, or have other shapes.", "The magnetic cell is twice as large as the crystal's primitive cell. That folds the bands, so the next band can be the same one, brought from another wavevector.", "The remaining notes are on the crystal's structure and ground state.", "In its magnetic order, a distortion strains the crystal by up to 0.4% and shifts atoms by up to 0.02 Å, which is averaged out in the structure that is given."], "on_the_method": {"known_error": "We have no test on magnets or on bands as narrow as its holes', whose masses depend strongly on the functional, and whose real carriers often hop as small polarons."}}, "run_times": {"this_property": ["r²SCAN single point with band energies, 5 runs (24 atoms, 128 k-points, spin-polarised): from 2.6 min (bands at 55 k-points) to 5.7 min (bands at 230 k-points) on 16 vCPUs (Intel Xeon), summing to 21 min.", "BoltzTraP2, band interpolation and Boltzmann transport (24 atoms, 16 bands, 305 irreducible k-points): 9 s on 4 vCPUs (AMD EPYC).", "Together these used 5.7 vCPU-hours."]}}